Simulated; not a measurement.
{"formula": "Ta2Zn3Al", "space_group": "P6_3/mmc", "property": "orbital make-up of the electronic states", "method": {"name": "r²SCAN, with Löwdin's projections of the states", "program": "our DFT code", "known_error": "In our tests on 61 crystals, our DFT code and VASP agreed within 0.05 eV on a centre and 1 point on a share nine times in ten, but another choice of orbitals often changes a share by 10 to 60% of itself, and typically moves a centre by 0.1 eV, or by 0.3 for an early metal's d and 0.7 for a metal's p."}, "notes": ["Our DFT code projects the states on free atoms' orbitals, made orthogonal by Löwdin's method, and our own script averages over energy, so counts and shares are approximate.", "A shell's centre is the mean energy of the middle 80% of its filled states, over all its element's atoms, and its marks are the means around their 10% and 90% points. Its count includes its share of the bonds, so a formally empty shell has one too.", "In our tests against measurement (in arXiv:1505.05245 and arXiv:2007.11150), r²SCAN put the d states of Zn and Cd 1.6 to 3.2 eV too high.", "Energies are from the Fermi level, and states are counted down to −17 eV. A shell may have gaps between its marks, so its centre is a mean and needn't be a level. Weight in a distant band can pull a mark far out, and the centre too.", "Densities of states are of both spins, and are converged to about 5%, except beside narrow peaks and in dips. Those at the Fermi level are averaged over about 0.1 eV, so beside a steep edge they take in its tail.", "The rest of the states lies in shells that aren't named, such as most elements' outer s, or in no orbital, as between the atoms. Most metals' empty p shells aren't projected on, so their neighbours' counts and shares take in part of that weight.", "These states are calculated without spin–orbit coupling, which would split Ta 5d."], "structure": {"cell": {"a": 4.991, "c": 8.192}, "sites": [["Ta", "4f", "1/3", "2/3", 0.0646], ["Zn", "6h", 0.8275, 0.655, 0.25], ["Al", "2a", 0, 0, 0]], "relaxed_in": "r²SCAN", "starting_structure": "a guess, made by putting other elements into another crystal's structure, and relaxing or resizing it with learned potentials"}, "values": {"filled_shells": {"Ta 5d": {"electrons_per_atom": 4.4, "centre_eV": -1.72, "lower_mark_eV": -5.5, "upper_mark_eV": -0.4}, "Zn 3d": {"electrons_per_atom": 9.9, "centre_eV": -7.64, "lower_mark_eV": -8.3, "upper_mark_eV": -7.1}, "Al 3p": {"electrons_per_atom": 3.1, "centre_eV": -3.72, "lower_mark_eV": -8.0, "upper_mark_eV": -1.1}}, "states_at_the_fermi_level_per_eV_per_atom": 0.4, "mean_states_per_eV_per_atom_in_ranges_from_the_fermi_level": {"−1.5 to 0 eV": 0.74, "−0.3 to 0 eV": 0.42, "0 to 0.3 eV": 0.31, "0 to 1.5 eV": 0.24}, "shares_at_the_fermi_level_percent": {"Ta 5d": 68, "Al 3p": 8, "Zn 3d": 3, "the rest": 21}, "states_at_the_fermi_level_per_eV_per_atom_of_its_element": {"Ta 5d": 0.81, "Zn 3d": 0.021, "Al 3p": 0.2}}, "ground_state": {"method": "r²SCAN", "program": "our DFT code", "energy_above_hull_meV_per_atom": 0, "magnetic_order": "none"}, "notes_on_the_results": {"notes": ["Within 1.5 eV of the Fermi level the density of states, per eV and atom and averaged over about 0.1 eV, is highest (1.21) at −0.65 eV. It stays above half of that from −1.43 to −0.48 eV. Within 1.5 eV of the Fermi level it is lowest (0.10) at +0.75 eV."]}, "run_times": {"this_property": ["Our DFT code, r²SCAN single point with density of states (12 atoms, 320 k-points, 1,800-point k-mesh for the density of states): 11 s on 16 vCPUs (AMD EPYC)."]}}